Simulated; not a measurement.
{"formula": "Ba5Hg", "space_group": "C2/m", "property": "orbital make-up of the electronic states", "method": {"name": "r²SCAN, with Löwdin's projections of the states", "program": "our DFT code", "known_error": "In our tests on 61 crystals, our DFT code and VASP agreed within 0.05 eV on a centre and 1 point on a share nine times in ten, but another choice of orbitals often changes a share by 10 to 60% of itself, and typically moves a centre by 0.1 eV, or by 0.3 for an early metal's d and 0.7 for a metal's p."}, "notes": ["Our DFT code projects the states on free atoms' orbitals, made orthogonal by Löwdin's method, and our own script averages over energy, so counts and shares are approximate.", "A shell's centre is the mean energy of the middle 80% of its filled states, over all its element's atoms, and its marks are the means around their 10% and 90% points. Its count includes its share of the bonds, so a formally empty shell has one too.", "Energies are from the Fermi level, and states are counted down to −17 eV. A shell may have gaps between its marks, so its centre is a mean and needn't be a level. Weight in a distant band can pull a mark far out, and the centre too.", "Densities of states are of both spins, and are converged to about 5%, except beside narrow peaks and in dips. Those at the Fermi level are averaged over about 0.1 eV, so beside a steep edge they take in its tail.", "The rest of the states lies in shells that aren't named, such as most elements' outer s, or in no orbital, as between the atoms. Most metals' empty p shells aren't projected on, so their neighbours' counts and shares take in part of that weight.", "The empty d shell of Ba is projected on for the shares, and not for the counts.", "The d shell of Ba is wide enough to take in part of the neighbours' states, so its weight at the Fermi level can be too high.", "These states are calculated without spin–orbit coupling, which would split Ba 5p and Hg 5d."], "caution": "The crystal's structure or ground state is in some doubt; see the notes after the results.", "values": {"filled_shells": {"Ba 5p": {"electrons_per_atom": 6.0, "centre_eV": -14.65, "lower_mark_eV": -14.9, "upper_mark_eV": -14.4}, "Hg 5d": {"electrons_per_atom": 10.0, "centre_eV": -7.35, "lower_mark_eV": -7.4, "upper_mark_eV": -7.3}}, "states_at_the_fermi_level_per_eV_per_atom": 0.96, "mean_states_per_eV_per_atom_in_ranges_from_the_fermi_level": {"−1.5 to 0 eV": 0.98, "−0.3 to 0 eV": 0.98, "0 to 0.3 eV": 1.02, "0 to 1.5 eV": 1.51}, "shares_at_the_fermi_level_percent": {"Ba 5d": 77, "the rest": 23}, "states_at_the_fermi_level_per_eV_per_atom_of_its_element": {"Ba 5d": 0.88, "Hg 5d": 0.016}}, "structure": {"cell": {"a": 15.377, "b": 4.363, "c": 10.933, "beta": 114.3}, "sites": [["Ba", "2a", 0, 0, 0], ["Ba", "4i", 0.3381, 0, 0.2283], ["Ba", "4i", 0.3743, 0, 0.6239], ["Hg", "2c", 0, 0, 0.5]], "relaxed_in": "r²SCAN", "starting_structure": "a calculated one, made by putting other elements into a structure from the Materials Project or the Crystallography Open Database and relaxing it with the learned potential PET-OMat"}, "ground_state": {"method": "r²SCAN", "program": "our DFT code", "energy_above_hull_meV_per_atom": 14, "magnetic_order": "antiferromagnetic", "kind_of_order_is_decided_in_this_method": false}, "notes_on_the_results": {"notes": ["Within 1.5 eV of the Fermi level the density of states, per eV and atom and averaged over about 0.1 eV, is highest (1.93) at +1.15 eV. Within 1.5 eV of the Fermi level it is lowest (0.36) at the lower end of that range.", "The remaining notes are on the crystal's structure and ground state.", "The magnetic order is undecided, since the states that were compared may fill their orbitals differently. Only some starts reach its moments, and DFT often gives such a metal moments that the real one lacks, so this one's may not be real."]}, "run_times": {"this_property": ["Our DFT code, r²SCAN single point with density of states, 6 runs (12 atoms, 1,280-point k-mesh for the density of states, spin-polarised): from 9.6 min to 22 min (both of those: 192 k-points) on 16 vCPUs, summing to 88 min.", "Our DFT code, r²SCAN single point with density of states, 2 runs (12 atoms, 676 k-points, 1,280-point k-mesh for the density of states, spin-polarised): 20 to 21 min each on 32 vCPUs (Intel Xeon).", "Together these used 45 vCPU-hours.", "Of these, the runs added for the analysis of the shells (methods run: r²SCAN) used 25 vCPU-hours.", "Of these, the runs added for the analysis of the Fermi level (methods run: r²SCAN) used 21 vCPU-hours.", "A calculation may also rest on runs that weren't added for it."]}}